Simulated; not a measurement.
{"formula": "KNaSnF6", "space_group": "P312", "property": "spin–orbit splittings at the band edges", "method": {"name": "r²SCAN with spin–orbit coupling", "program": "dft", "known_error": "In our tests on 11 semiconductors with no atom heavier than tellurium, r²SCAN's split-off energies were typically 5% under the measured ones (in Carrier and Wei, arXiv:cond-mat/0403409), while its gaps are usually too narrow, and its spin splittings have had only one test against measurement (Sakano et al., arXiv:1205.3005)."}, "notes": ["The bands, and so the gap, were made self-consistent with spin–orbit coupling, with no atom moved.", "Coordinates of k are in the reciprocal axes of the conventional cell.", "The remaining notes are on the crystal's structure and ground state.", "The gap of a halide in r²SCAN is typically 25 to 35% too narrow, by our tests."], "values": {"r²SCAN_gap_without_the_coupling_eV": 6.52, "r²SCAN_gap_with_the_coupling_eV": 6.52, "valence_top_at": "near k = (0.5, 0, 0.08)", "conduction_bottom_at": "Γ", "valence_spin_splitting_meV": 2, "valence_spin_splitting_coefficient_α_eV_Å": "under 0.05", "conduction_spin_splitting_meV": 0, "conduction_spin_splitting_coefficient_α_eV_Å": "under 0.05"}, "structure": {"cell": {"a": 5.753, "c": 5.416}, "sites": [["K", "1a", 0, 0, 0], ["Na", "1d", "1/3", "2/3", 0.5], ["Sn", "1f", "2/3", "1/3", 0.5], ["F", "6l", 0.39, 0.041, 0.7041]], "relaxed_in": "r²SCAN", "starting_structure": "a calculated one from the Alexandria database"}, "ground_state": {"method": "r²SCAN", "program": "dft", "energy_above_hull_meV_per_atom": 17, "magnetic_order": "none"}, "notes_on_the_results": {"notes": ["Without the coupling, neither edge is a threefold level that lies clear of the other bands, so no split-off energy is given.", "Spins at the valence edge: the band's two branches lie 2.2 meV apart. The edge lies 0.097 Å⁻¹ from M, where time reversal makes them meet, and under 1 meV higher than the band there. Near M they have no splitting that is linear in k, or one with a coefficient under 0.05 eV Å. The fit gives about 0.015, which is too small to be resolved here.", "Spins at the conduction edge: the band's two branches lie within 1 meV of each other. Near Γ they have no splitting that is linear in k, or one with a coefficient under 0.05 eV Å.", "The remaining notes are on the crystal's structure and ground state.", "The crystal lies 17 meV per atom above another structure of this formula, a measured one (COD 1534502) in space group Pna2_1."]}, "run_times": {"this_property": ["r²SCAN+SOC single point with band energies (9 atoms, 80 k-points, with a search for the band edges over many further k-points): 16 s on 16 vCPUs (Intel Xeon)."]}}